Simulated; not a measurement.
{"material": "Gd₃Si₅ on InGaAs₂(001)", "family": "semiconductors under one contact", "design": {"semiconductor": "InGaAs2", "face": "(001)", "contact": "Gd3Si5"}, "name": "Gd₃Si₅ on InGaAs₂(001)", "semiconductor": "InGaAs2", "semiconductor_face": "(001)", "contact": "Gd3Si5", "contact_structure": "AlB₂ type with ordered vacancies", "contact_space_group": "P-62m", "spin": "none, so any magnetic order is left out", "terminating_element": null, "segregated_element": null, "method": "Periodic cells of alternating semiconductor and contact, each with two interfaces and its own orientation of the contact, which takes the strain. The learned potential PET-MAD chose each cell's endings and arrangement. Our DFT code then relaxed all but the semiconductor's middle in r²SCAN (PAW, 480 eV). A barrier joins r²SCAN's Fermi level to the bulk's HSE06 band edges through the electrostatic potential in that middle, with spin–orbit coupling in the valence edge. It and the interface energy are means of the cell's two interfaces. The interface energy is against the bulk semiconductor and the strained contact, whose strain energy is the learned potential's, at the chemical potentials given, which are in the middle of any range that is left free, and against the pure element for any added atoms. That with no reservoir has each cell at the potentials that favour it least, of those that the two crystals allow with the difference between the two mixed elements held as given. A relaxation has settled once its forces are under 0.12 eV/Å and the next step promises under 0.03 eV, or once they are under 0.35 eV/Å and two steps have gained under 0.03 eV.", "check_against_measurements": {"summary": "The calculated electron barriers were compared with 84 published values, for cleanly laid metals and a few silicides on 16 semiconductors, and their difference between two semiconductors under one contact was 0.42 eV off (root mean square), or 0.38 eV without two partly finished cases. Diamond, SiC, GaN and ZnO were then set aside, as their barriers had been 0.6 to 1.2 eV off in separate checks of changing the contact, and on the other eleven it was 0.30 eV off, against 0.58 eV for predicting none, with barriers that were 0.16 eV too low on average, and nearly 0.4 eV on ZnS, ZnTe and CdTe. The difference between two contacts on one III–V crystal was worse than predicting none, and so was that between two nitrides or other such compounds on Si or Ge. On Ge, counting a later comparison, six of the seven contacts that were calculated under 0.35 eV measure 0.49 to 0.60. The ordered alloys, InAs, GaSb, AlSb, AlP, BP, BAs, BeTe, CdSe, the polar faces of CdS, compound contacts on any of these but Si and Ge, hole barriers, interface energies and the effect of changing the face are unchecked.", "properties": {"electron barrier": {"bar": "missed, with an error in a change of 0.42 eV, against a bar of 0.40 and 1.50 for predicting no change, once two partly finished cases are counted", "least_change_taken_as_resolved": "0.45 eV"}}, "failed": {"a barrier's change between two contacts on one III–V crystal": "an error in a change of 0.22 eV, against a bar of 0.40 and 0.17 for predicting no change", "a barrier's change between two nitrides or other such compounds on Si or Ge": "an error in a change of 0.36 eV, against a bar of 0.40 and 0.26 for predicting no change"}}, "known_limit": "Where our DFT code holds a lanthanide's 4f shell in the core, it uses pslibrary's PAW files with an added f projector. That projector was set by agreement with VASP, so a repeat in VASP isn't wholly independent.", "notes": ["arsenic's chemical potential is against its layers as r²SCAN relaxed them, which lie much further apart than in grey arsenic", "the 4f electrons of Gd are held in the core, as for a trivalent atom", "every interface is clean and at 0 K; the search lets the outer 3 to 4 Å of each crystal mix, which for a reactive metal can take up most or all of the contact, as that may be only 11 Å thick", "the search is short and can miss the lowest arrangement, and the barriers have no image lowering or band bending", "the k-mesh is shifted to leave out the zone's centre, so states at a band's very edge aren't sampled; a negative barrier means that the Fermi level lies in the band, and its size is rough", "VASP supplied the band edges' small steps from the k-mesh to the true extrema, and the spin–orbit shift", "the learned potential was given Y in place of Gd", "the two mixed elements' chemical potentials differ as the energies of formation of InAs and GaAs do, or as nearly as the contact allows", "InGaAs₂ is an ordered crystal, which stands for the alloy with equal parts"], "caution": "Some of these results are doubtful; see the notes after them.", "electron_barrier_eV": -0.06, "hole_barrier_eV": 0.58, "hse06_band_gap_eV": 0.52, "interface_energy_J_per_m2": 0.2, "interface_energy_with_no_reservoir_J_per_m2": 0.93, "values_are": "means over the cells", "cells_without_a_result": 0, "barrier_standard_error_eV": 0.24, "barrier_standard_error_is": "from the difference between a cell's two interfaces", "chemical_potentials_against_the_elements_eV": {"In": -0.36, "Ga": -0.49, "As": -0.36, "Gd": -0.98, "Si": -0.59}, "cells": [{"contact_face": "(10-10)", "contact_strains_percent": [-0.7, -7.0], "area_angstrom2": 103.5, "formula": "As54Ga24Gd38In24Si51", "electron_barrier_eV": -0.06, "hole_barrier_eV": 0.58, "interface_energy_J_per_m2": 0.2, "rough_electron_barriers_at_the_semiconductors_upper_and_lower_faces_from_the_field_in_its_middle_eV": [-0.3, 0.18], "k_mesh": [4, 2, 1], "largest_force_eV_per_angstrom": 0.118, "relaxation_settled": true, "thickest_mixed_layer_angstrom": 2.2, "contact_atoms": 89, "contact_atoms_over_3.6_angstrom_from_the_semiconductors": 66, "structure_from_the_learned_potential": {"lattice_angstrom": [[8.308, 0.0, 0.0], [0.0, 12.462, 0.0], [1.422, 5.725, 42.537]], "species": ["Si", "Si", "Si", "Si", "Gd", "Si", "Si", "Si", "Gd", "Gd", "Si", "Gd", "Si", "Gd", "Gd", "Gd", "Gd", "As", "Si", "As", "As", "As", "As", "As", "Gd", "In", "In", "In", "In", "In", "In", "As", "As", "As", "As", "As", "As", "Ga", "Ga", "Ga", "Ga", "Ga", "Ga", "As", "As", "As", "As", "As", "As", "In", "In", "In", "In", "In", "In", "As", "As", "As", "As", "As", "As", "Ga", "Ga", "Ga", "Ga", "Ga", "Ga", "As", "As", "As", "As", "As", "As", "In", "In", "In", "In", "In", "In", "As", "As", "As", "As", "As", "As", "Ga", "Ga", "Ga", "Ga", "Ga", "Ga", "As", "As", "As", "As", "As", "As", "In", "In", "In", "In", "In", "In", "As", "As", "As", "As", "As", "As", "Ga", "Ga", "Ga", "Ga", "Ga", "Ga", "As", "As", "As", "As", "As", "As", "Gd", "Si", "Gd", "Gd", "Gd", "Gd", "Si", "Si", "Si", "Si", "Si", "Si", "Si", "Si", "Gd", "Gd", "Gd", "Gd", "Gd", "Gd", "Gd", "Gd", "Si", "Si", "Si", "Si", "Si", "Si", "Si", "Si", "Gd", "Gd", "Gd", "Gd", "Si", "Si", "Si", "Si", "Si", "Si", "Si", "Si", "Si", "Si", "Si", "Si", "Gd", "Gd", "Gd", "Gd", "Gd", "Gd", "Gd", "Gd", "Si", "Si", "Si", "Si", "Si", "Si", "Si", "Si", "Gd", "Gd", "Gd", "Gd", "Si", "Si", "Si", "Si"], "cartesian_positions_angstrom": [[1.392, 4.828, -15.955], [5.551, 4.752, -15.612], [5.554, 2.441, -15.496], [1.385, 10.953, -15.344], [3.457, 0.442, -15.53], [1.399, 2.501, -15.454], [1.405, 8.69, -15.424], [5.57, 10.994, -15.598], [7.65, 0.472, -15.448], [3.471, 6.652, -15.325], [5.535, 8.651, -15.303], [7.631, 6.659, -15.291], [1.448, 5.387, -13.598], [7.545, 3.465, -13.573], [3.569, 3.368, -13.548], [3.483, 9.877, -13.354], [7.541, 9.835, -13.434], [1.348, 7.75, -13.115], [5.553, 11.897, -13.348], [3.636, 0.551, -12.696], [7.407, 0.636, -12.484], [5.629, 8.158, -11.932], [5.529, 4.408, -11.759], [1.308, 4.063, -11.645], [3.056, 6.317, -11.086], [1.366, 11.775, -11.631], [6.076, 9.848, -9.967], [6.185, 2.24, -10.333], [2.025, 1.736, -10.213], [6.338, 6.269, -9.995], [2.079, 9.306, -10.153], [8.306, 10.34, -8.712], [3.981, 10.407, -8.584], [-0.068, 2.148, -8.672], [0.39, 6.292, -8.894], [4.117, 6.28, -8.531], [4.135, 2.055, -8.683], [-0.057, 0.031, -7.332], [8.358, 4.285, -7.374], [8.319, 8.217, -7.334], [4.117, 12.491, -7.261], [4.188, 4.166, -7.264], [4.166, 8.334, -7.172], [6.206, -0.009, -5.929], [6.289, 4.163, -5.944], [6.276, 8.304, -5.903], [2.021, 12.466, -5.939], [2.09, 4.151, -5.935], [2.052, 8.315, -5.901], [6.231, 10.385, -4.323], [6.231, 2.077, -4.323], [6.231, 6.231, -4.323], [2.077, 10.385, -4.323], [2.077, 2.077, -4.323], [2.077, 6.231, -4.323], [0.0, 10.385, -2.726], [8.308, 2.077, -2.726], [8.308, 6.231, -2.726], [4.154, 10.385, -2.726], [4.154, 2.077, -2.726], [4.154, 6.231, -2.726], [0.0, 0.0, -1.363], [8.308, 4.154, -1.363], [8.308, 8.308, -1.363], [4.154, 12.462, -1.363], [4.154, 4.154, -1.363], [4.154, 8.308, -1.363], [6.231, 0.0, 0.0], [6.231, 4.154, 0.0], [6.231, 8.308, 0.0], [2.077, 12.462, 0.0], [2.077, 4.154, 0.0], [2.077, 8.308, 0.0], [6.231, 10.385, 1.597], [6.231, 2.077, 1.597], [6.231, 6.231, 1.597], [2.077, 10.385, 1.597], [2.077, 2.077, 1.597], [2.077, 6.231, 1.597], [0.0, 10.385, 3.195], [8.308, 2.077, 3.195], [8.308, 6.231, 3.195], [4.154, 10.385, 3.195], [4.154, 2.077, 3.195], [4.154, 6.231, 3.195], [0.0, 0.0, 4.557], [8.308, 4.154, 4.557], [8.308, 8.308, 4.557], [4.154, 12.462, 4.557], [4.154, 4.154, 4.557], [4.154, 8.308, 4.557], [6.228, -0.004, 5.894], [6.232, 4.104, 5.942], [6.232, 8.346, 5.942], [2.069, 12.46, 5.935], [2.082, 4.097, 5.945], [2.083, 8.353, 5.947], [2.232, 6.223, 7.431], [6.383, 6.225, 7.442], [6.18, 10.445, 7.539], [6.172, 2.007, 7.544], [2.001, 2.027, 7.593], [2.013, 10.428, 7.586], [0.182, 6.221, 9.016], [4.325, 6.216, 9.054], [4.091, 1.888, 9.195], [4.102, 10.56, 9.19], [8.2, 10.518, 9.203], [8.187, 1.937, 9.214], [4.423, 8.39, 10.252], [4.408, 4.049, 10.274], [0.211, 8.332, 10.268], [0.172, 4.123, 10.292], [7.838, -0.01, 10.893], [3.637, -0.011, 10.95], [2.379, 8.451, 11.672], [2.35, 3.976, 11.687], [6.555, 8.216, 11.794], [6.522, 4.256, 11.833], [5.546, -0.024, 12.464], [1.344, 12.433, 12.487], [3.564, 6.208, 12.724], [6.633, 6.268, 13.328], [4.837, 9.698, 13.445], [4.839, 2.693, 13.464], [0.633, 9.531, 13.481], [0.623, 2.84, 13.486], [2.817, 4.314, 15.106], [6.914, 4.194, 15.236], [2.819, 8.087, 15.186], [6.956, 10.536, 15.322], [2.806, 10.44, 15.307], [6.93, 8.229, 15.347], [2.811, 1.975, 15.393], [6.962, 1.885, 15.45], [0.626, 6.221, 15.5], [0.787, -0.01, 15.575], [4.877, -0.006, 15.654], [4.953, 6.237, 15.74], [0.74, 9.345, 17.27], [0.733, 3.109, 17.269], [4.893, 9.357, 17.292], [4.9, 3.104, 17.294], [2.809, 11.359, 17.485], [2.795, 5.115, 17.403], [6.981, 11.385, 17.507], [6.991, 5.108, 17.461], [2.812, 1.228, 17.743], [2.806, 7.423, 17.583], [6.978, 1.224, 17.795], [6.986, 7.433, 17.685], [0.751, 12.336, 19.366], [0.75, 6.097, 19.326], [4.886, 12.336, 19.368], [4.886, 6.089, 19.337], [2.816, 9.837, 19.368], [2.814, 3.632, 19.338], [6.98, 9.841, 19.356], [6.981, 3.608, 19.369], [2.819, 1.217, 20.97], [2.817, 7.449, 20.916], [6.973, 1.219, 20.97], [6.975, 7.446, 20.91], [2.818, 11.358, 21.285], [2.816, 5.122, 21.281], [6.971, 11.359, 21.272], [6.973, 5.125, 21.276], [0.745, 3.129, 21.425], [0.736, 9.366, 21.397], [4.891, 3.131, 21.424], [4.9, 9.364, 21.392], [0.745, 12.478, 23.123], [0.743, 6.242, 23.074], [4.893, 12.478, 23.125], [4.896, 6.243, 23.08], [2.817, 2.021, 23.277], [2.816, 8.262, 23.188], [6.971, 2.015, 23.26], [6.973, 8.248, 23.195], [2.821, 4.347, 23.614], [2.821, 10.566, 23.604], [6.978, 4.335, 23.598], [6.976, 10.577, 23.57], [0.744, 2.961, 25.252], [0.709, 9.197, 25.15], [4.892, 2.964, 25.252], [4.93, 9.195, 25.146], [2.818, 0.498, 25.199], [2.806, 6.845, 25.094], [6.98, 0.551, 25.215], [6.995, 6.745, 25.092]]}, "structure_relaxed_in_r2scan": {"lattice_angstrom": [[8.308, 0.0, 0.0], [0.0, 12.462, 0.0], [1.398, 5.724, 42.671]], "species": ["Si", "Si", "Si", "Si", "Gd", "Si", "Si", "Si", "Gd", "Gd", "Si", "Gd", "Si", "Gd", "Gd", "Gd", "Gd", "As", "Si", "As", "As", "As", "As", "As", "Gd", "In", "In", "In", "In", "In", "In", "As", "As", "As", "As", "As", "As", "Ga", "Ga", "Ga", "Ga", "Ga", "Ga", "As", "As", "As", "As", "As", "As", "In", "In", "In", "In", "In", "In", "As", "As", "As", "As", "As", "As", "Ga", "Ga", "Ga", "Ga", "Ga", "Ga", "As", "As", "As", "As", "As", "As", "In", "In", "In", "In", "In", "In", "As", "As", "As", "As", "As", "As", "Ga", "Ga", "Ga", "Ga", "Ga", "Ga", "As", "As", "As", "As", "As", "As", "In", "In", "In", "In", "In", "In", "As", "As", "As", "As", "As", "As", "Ga", "Ga", "Ga", "Ga", "Ga", "Ga", "As", "As", "As", "As", "As", "As", "Gd", "Si", "Gd", "Gd", "Gd", "Gd", "Si", "Si", "Si", "Si", "Si", "Si", "Si", "Si", "Gd", "Gd", "Gd", "Gd", "Gd", "Gd", "Gd", "Gd", "Si", "Si", "Si", "Si", "Si", "Si", "Si", "Si", "Gd", "Gd", "Gd", "Gd", "Si", "Si", "Si", "Si", "Si", "Si", "Si", "Si", "Si", "Si", "Si", "Si", "Gd", "Gd", "Gd", "Gd", "Gd", "Gd", "Gd", "Gd", "Si", "Si", "Si", "Si", "Si", "Si", "Si", "Si", "Gd", "Gd", "Gd", "Gd", "Si", "Si", "Si", "Si"], "cartesian_positions_angstrom": [[1.417, 4.817, -16.068], [5.555, 4.735, -15.627], [5.56, 2.438, -15.518], [1.399, 10.963, -15.384], [3.468, 0.448, -15.526], [1.415, 2.505, -15.475], [1.422, 8.717, -15.469], [5.587, 10.975, -15.612], [7.66, 0.479, -15.459], [3.476, 6.666, -15.348], [5.559, 8.644, -15.332], [7.657, 6.657, -15.334], [1.443, 5.352, -13.652], [7.518, 3.461, -13.553], [3.589, 3.358, -13.537], [3.49, 9.862, -13.373], [7.581, 9.83, -13.433], [1.358, 7.718, -13.221], [5.576, 11.848, -13.335], [3.692, 0.511, -12.654], [7.416, 0.588, -12.486], [5.657, 8.15, -11.888], [5.52, 4.407, -11.712], [1.284, 4.044, -11.669], [3.011, 6.315, -11.069], [1.401, 11.812, -11.655], [6.042, 9.891, -9.965], [6.164, 2.206, -10.346], [1.987, 1.694, -10.171], [6.369, 6.279, -10.008], [2.034, 9.3, -10.178], [8.295, 10.354, -8.708], [3.942, 10.42, -8.573], [-0.1, 2.152, -8.642], [0.411, 6.286, -8.871], [4.151, 6.271, -8.516], [4.122, 2.05, -8.665], [-0.071, 0.029, -7.326], [8.355, 4.284, -7.363], [8.31, 8.236, -7.342], [4.106, 12.493, -7.246], [4.197, 4.158, -7.263], [4.167, 8.336, -7.184], [6.195, -0.006, -5.915], [6.289, 4.165, -5.926], [6.273, 8.304, -5.897], [2.008, 12.467, -5.923], [2.093, 4.149, -5.927], [2.049, 8.314, -5.898], [6.231, 10.385, -4.323], [6.231, 2.077, -4.323], [6.231, 6.231, -4.323], [2.077, 10.385, -4.323], [2.077, 2.077, -4.323], [2.077, 6.231, -4.323], [0.0, 10.385, -2.726], [8.308, 2.077, -2.726], [8.308, 6.231, -2.726], [4.154, 10.385, -2.726], [4.154, 2.077, -2.726], [4.154, 6.231, -2.726], [0.0, 0.0, -1.363], [8.308, 4.154, -1.363], [8.308, 8.308, -1.363], [4.154, 12.462, -1.363], [4.154, 4.154, -1.363], [4.154, 8.308, -1.363], [6.231, 0.0, 0.0], [6.231, 4.154, 0.0], [6.231, 8.308, 0.0], [2.077, 12.462, 0.0], [2.077, 4.154, 0.0], [2.077, 8.308, 0.0], [6.231, 10.385, 1.597], [6.231, 2.077, 1.597], [6.231, 6.231, 1.597], [2.077, 10.385, 1.597], [2.077, 2.077, 1.597], [2.077, 6.231, 1.597], [0.0, 10.385, 3.195], [8.308, 2.077, 3.195], [8.308, 6.231, 3.195], [4.154, 10.385, 3.195], [4.154, 2.077, 3.195], [4.154, 6.231, 3.195], [0.0, 0.0, 4.557], [8.308, 4.154, 4.557], [8.308, 8.308, 4.557], [4.154, 12.462, 4.557], [4.154, 4.154, 4.557], [4.154, 8.308, 4.557], [6.231, -0.003, 5.882], [6.233, 4.106, 5.931], [6.233, 8.345, 5.93], [2.071, 12.463, 5.924], [2.082, 4.093, 5.935], [2.083, 8.357, 5.934], [2.26, 6.224, 7.42], [6.402, 6.225, 7.44], [6.193, 10.445, 7.53], [6.181, 2.007, 7.536], [2.01, 2.025, 7.593], [2.025, 10.431, 7.58], [0.208, 6.219, 8.996], [4.346, 6.218, 9.034], [4.106, 1.878, 9.172], [4.118, 10.568, 9.162], [8.215, 10.511, 9.184], [8.196, 1.937, 9.197], [4.444, 8.395, 10.237], [4.436, 4.045, 10.258], [0.235, 8.322, 10.266], [0.199, 4.126, 10.29], [7.823, -0.018, 10.886], [3.618, -0.016, 10.949], [2.411, 8.474, 11.617], [2.382, 3.937, 11.627], [6.569, 8.182, 11.74], [6.536, 4.279, 11.785], [5.566, -0.033, 12.411], [1.364, 12.43, 12.438], [3.538, 6.198, 12.733], [6.719, 6.264, 13.305], [4.866, 9.633, 13.465], [4.871, 2.723, 13.477], [0.608, 9.434, 13.474], [0.615, 2.896, 13.477], [2.812, 4.304, 15.128], [6.904, 4.187, 15.288], [2.806, 8.074, 15.209], [6.949, 10.504, 15.337], [2.793, 10.417, 15.307], [6.921, 8.207, 15.397], [2.802, 1.963, 15.38], [6.955, 1.883, 15.457], [0.614, 6.216, 15.557], [0.768, -0.013, 15.543], [4.877, -0.008, 15.64], [4.95, 6.235, 15.761], [0.73, 9.347, 17.285], [0.714, 3.112, 17.273], [4.874, 9.359, 17.316], [4.89, 3.107, 17.306], [2.796, 11.372, 17.472], [2.788, 5.115, 17.405], [6.976, 11.391, 17.497], [6.973, 5.132, 17.48], [2.793, 1.219, 17.713], [2.797, 7.402, 17.591], [6.964, 1.216, 17.796], [6.97, 7.44, 17.733], [0.745, 12.326, 19.382], [0.741, 6.076, 19.346], [4.872, 12.324, 19.384], [4.876, 6.073, 19.359], [2.799, 9.944, 19.384], [2.799, 3.662, 19.348], [6.966, 9.9, 19.366], [6.964, 3.678, 19.381], [2.81, 1.201, 21.036], [2.808, 7.426, 20.978], [6.965, 1.208, 21.019], [6.966, 7.44, 20.909], [2.807, 11.359, 21.346], [2.811, 5.116, 21.299], [6.965, 11.368, 21.301], [6.968, 5.134, 21.296], [0.735, 3.137, 21.462], [0.729, 9.372, 21.421], [4.887, 3.136, 21.457], [4.892, 9.371, 21.418], [0.73, 12.488, 23.155], [0.747, 6.26, 23.074], [4.895, 12.488, 23.158], [4.879, 6.26, 23.078], [2.816, 2.015, 23.308], [2.81, 8.275, 23.238], [6.967, 2.038, 23.302], [6.966, 8.231, 23.2], [2.81, 4.324, 23.592], [2.812, 10.571, 23.661], [6.965, 4.347, 23.6], [6.969, 10.539, 23.53], [0.743, 2.948, 25.298], [0.689, 9.167, 25.175], [4.885, 2.953, 25.3], [4.934, 9.165, 25.168], [2.812, 0.558, 25.252], [2.799, 6.89, 25.159], [6.971, 0.658, 25.26], [6.982, 6.802, 25.133]]}}], "notes_on_the_results": {"notes": ["in cell 1 the two interfaces together are rich in the semiconductor's anions, as the search could choose among a face's endings and add atoms; a real contact with fewer to draw on could have another barrier", "at electron barriers under 0.17 eV the Fermi level is inside r²SCAN's own conduction band, whose electrons may hold the barrier up", "in its cell the two crystals have mixed, so the interface isn't abrupt: the barrier there is that of the mixed layer found, and not of the contact's own crystal and face, and the interface energy includes the heat of that reaction, as far as this thin cell and short search let it go", "the search could add or remove atoms at the chemical potentials given, as if from a reservoir, and the interface energy includes what that gained; had the two crystals been their only source, with pure elements left over or the alloy's proportions shifted, the same cells would give 0.93 J/m², or less if those elements reacted in turn", "along (001) this ordered alloy is a stack of pure planes, and the search tried only three of each face's four endings, so which parent compound's layer meets the contact, and a surplus of up to a plane, may come from that limit or from only a slight preference", "the calculated gap is 0.2 to 0.4 eV narrower than the measured one"]}, "run_times": ["structure search with the learned potential PET-MAD (191 atoms): 779 s on 16 vCPUs (AMD EPYC).", "r²SCAN relaxation in our DFT code (191 atoms): 452 s on 60 vCPUs (Intel Xeon).", "r²SCAN single point in our DFT code (191 atoms): 586 s on 60 vCPUs (Intel Xeon)."]}